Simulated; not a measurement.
{"formula": "Cs3PtH5", "space_group": "P4/mbm", "property": "elastic stiffness", "method": {"name": "r²SCAN, from the stresses under strains of about 1% with the atoms relaxed, at 0 K", "program": "dft", "known_error": "In our tests of r²SCAN on semiconductors and insulators without moments, the bulk modulus was typically 6% from the measured one (167 crystals), and the shear modulus 4%, mostly too high (57)."}, "notes": ["The constants are the independent ones, in Voigt's notation, with x along a and y in the plane of a and b.", "The first three moduli are a polycrystal's, as Hill's means of Reuss's and Voigt's bounds, and they give the sound speeds and the Debye temperature. The hydrostatic bulk modulus is a single crystal's, in the limit of zero pressure. The minimum conductivity is Cahill's estimate of what vibrations alone would carry in the same solid fully disordered, at high temperature, and isn't the crystal's.", "An elastically stable crystal can still have unstable vibrations.", "The values leave out spin–orbit coupling.", "The remaining notes are on the crystal's structure and ground state.", "The gap in r²SCAN is typically 20 to 30% too narrow, by our tests."], "caution": "Some of these results are doubtful; see the notes after them.", "structure": {"cell": {"a": 8.142, "c": 6.247}, "sites": [["Cs", "2a", 0, 0, 0], ["Cs", "4h", 0.1839, 0.6839, 0.5], ["Pt", "2d", 0, 0.5, 0], ["H", "2b", 0, 0, 0.5], ["H", "8k", 0.3975, 0.8975, 0.1844]], "relaxed_in": "r²SCAN", "starting_structure": "a calculated one from the Materials Project"}, "values": {"bulk_modulus_GPa": 14.3, "shear_modulus_GPa": 5.2, "young_modulus_GPa": 14.0, "poisson_ratio": 0.34, "elastically_stable": true, "elastic_constants_GPa": {"C11": 20.5, "C12": 10.3, "C13": 9.8, "C33": 30.2, "C44": 2.7, "C66": 11.2}, "density_g_per_cm3": 4.8, "hydrostatic_bulk_modulus_GPa": 14.1, "bulk_modulus_bounds_GPa": [14.1, 14.6], "shear_modulus_bounds_GPa": [4.4, 6.1], "universal_anisotropy_index": 1.9, "bulk_over_shear_modulus": 2.74, "young_moduli_along_x_y_z_GPa": [14.4, 14.4, 24.0], "linear_compressibilities_along_x_y_z_per_TPa": [27.6, 27.6, 15.2], "longitudinal_sound_speed_km_per_s": 2.11, "transverse_sound_speed_km_per_s": 1.04, "mean_sound_speed_km_per_s": 1.17, "debye_temperature_K": 123, "minimum_lattice_thermal_conductivity_W_per_m_K": 0.29}, "ground_state": {"method": "r²SCAN", "program": "dft", "energy_above_hull_meV_per_atom": 3, "magnetic_order": "none"}, "notes_on_the_results": {"notes": ["The crystal is so anisotropic that its polycrystal's shear modulus, and what follows from that, is only a rough guide."]}, "run_times": {"this_property": ["r²SCAN relaxation in a fixed cell for the elastic constants, 5 runs (18 atoms, 48 k-points): from 8 s (3 steps) to 15 s (5 steps) on 16 vCPUs (AMD EPYC), summing to 56 s."]}}